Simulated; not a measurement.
{"formula": "Fe6CoSi", "space_group": "P4/mmm", "property": "orbital make-up of the electronic states", "method": {"name": "r²SCAN, with Löwdin's projections of the states", "program": "our DFT code", "known_error": "In our tests on 61 crystals, our DFT code and VASP agreed within 0.05 eV on a centre and 1 point on a share nine times in ten, but another choice of orbitals often changes a share by 10 to 60% of itself, and typically moves a centre by 0.1 eV, or by 0.3 for an early metal's d and 0.7 for a metal's p."}, "notes": ["Our DFT code projects the states on free atoms' orbitals, made orthogonal by Löwdin's method, and our own script averages over energy, so counts and shares are approximate.", "A shell's centre is the mean energy of the middle 80% of its filled states, over all its element's atoms, and its marks are the means around their 10% and 90% points. Its count includes its share of the bonds, so a formally empty shell has one too.", "Energies are from the Fermi level, and states are counted down to −12 eV, or −17 for Si 3p. A shell may have gaps between its marks, so its centre is a mean and needn't be a level. Weight in a distant band can pull a mark far out, and the centre too.", "Densities of states are of both spins, and are converged to about 5%, except beside narrow peaks and in dips. Those at the Fermi level are averaged over about 0.1 eV, so beside a steep edge they take in its tail.", "The rest of the states lies in shells that aren't named, such as most elements' outer s, or in no orbital, as between the atoms. Most metals' empty p shells aren't projected on, so their neighbours' counts and shares take in part of that weight.", "The remaining notes are on the crystal's structure and ground state.", "r²SCAN puts the magnetic metals Cr, Fe and Co too low in energy beside many of their compounds, so one that has been made can seem unstable, most of all where that element is among its competing phases.", "r²SCAN can give a metal moments that are too large, or that the real one lacks, and can choose the wrong order."], "values": {"filled_shells": {"Fe 3d": {"electrons_per_atom": 6.8, "centre_eV": -2.65, "lower_mark_eV": -4.9, "upper_mark_eV": -0.9}, "Co 3d": {"electrons_per_atom": 7.7, "centre_eV": -2.88, "lower_mark_eV": -4.9, "upper_mark_eV": -1.2}, "Si 3p": {"electrons_per_atom": 3.3, "centre_eV": -4.64, "lower_mark_eV": -6.9, "upper_mark_eV": -1.5}}, "states_at_the_fermi_level_per_eV_per_atom": 0.53, "mean_states_per_eV_per_atom_in_ranges_from_the_fermi_level": {"−1.5 to 0 eV": 1.0, "−0.3 to 0 eV": 0.59, "0 to 0.3 eV": 0.56, "0 to 1.5 eV": 0.65}, "shares_at_the_fermi_level_percent": {"Fe 3d": 76, "Si 3p": 5, "Co 3d": 4, "the rest": 15}, "states_at_the_fermi_level_per_eV_per_atom_of_its_element": {"Fe 3d": 0.53, "Co 3d": 0.16, "Si 3p": 0.23}}, "structure": {"cell": {"a": 3.972, "c": 5.785}, "sites": [["Fe", "1a", 0, 0, 0], ["Fe", "1d", 0.5, 0.5, 0.5], ["Fe", "4i", 0, 0.5, 0.2549], ["Co", "1b", 0, 0, 0.5], ["Si", "1c", 0.5, 0.5, 0]], "relaxed_in": "r²SCAN", "starting_structure": "a calculated one from the Open Quantum Materials Database"}, "ground_state": {"method": "r²SCAN", "program": "our DFT code", "energy_above_hull_meV_per_atom": 29, "magnetic_order": "ferromagnetic"}, "notes_on_the_results": {"notes": ["Within 1.5 eV of the Fermi level the density of states, per eV and atom and averaged over about 0.1 eV, is highest (1.69) at −1.40 eV. Within 1.5 eV of the Fermi level it is lowest (0.32) at −0.40 eV."]}, "run_times": {"this_property": ["Our DFT code, r²SCAN single point with density of states (8 atoms, 486 k-points, 3,468-point k-mesh for the density of states, spin-polarised): 22 s on 16 vCPUs (AMD EPYC)."]}}